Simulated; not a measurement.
{"formula": "Np2S3", "space_group": "Pnma", "property": "band gap", "method": {"name": "HSE06, without phonons or spin–orbit coupling", "program": "dft", "known_error": "We have no test on such magnets, and in our tests on four magnetic dioxides of actinides HSE06 missed the measured gap by 0.3 eV on average."}, "notes": ["HSE06 with spin–orbit coupling isn't set up here for magnets.", "Spin–orbit coupling, which is left out, splits a partly filled f shell, and may change this gap markedly.", "The remaining notes are on the crystal's structure and ground state.", "A partly filled 5f shell has several states in r²SCAN, and a calculation can end in one that is up to 0.1 eV per atom above the lowest, with another gap and another ranking of the magnetic orders.", "The ground state's moments on neptunium are the spins alone, without the orbital moments that spin–orbit coupling brings. The real moments on neptunium, and their order, may be quite different, or they may vanish.", "r²SCAN puts the filled 5f levels of neptunium too high and the empty ones too low, which can close a gap, and then makes its magnetic order unreliable.", "r²SCAN can give a metal moments that are too large, or that the real one lacks, and can choose the wrong order."], "caution": "The crystal's structure or ground state is in some doubt; see the notes after the results.", "structure": {"cell": {"a": 10.955, "b": 3.982, "c": 10.58}, "sites": [["Np", "4c", 0.0077, 0.25, 0.1863], ["Np", "4c", 0.192, 0.25, 0.5084], ["S", "4c", 0.1228, 0.25, 0.9467], ["S", "4c", 0.2713, 0.25, 0.2021], ["S", "4c", 0.4516, 0.25, 0.8715]], "relaxed_in": "r²SCAN", "starting_structure": "a calculated one from the Materials Project"}, "values": {"band_gap_eV": 0.39, "gap_type": "direct", "valence_top_at": "Γ", "conduction_bottom_at": "Γ", "least_direct_gap_eV": 0.39, "band_gap_with_spin_orbit_eV": null}, "ground_state": {"method": "r²SCAN", "program": "dft", "energy_above_hull_meV_per_atom": 0, "band_gap_eV": 0.0, "band_gap_with_spin_orbit_eV": 0.0, "magnetic_order": "ferromagnetic"}, "notes_on_the_results": {"notes": ["Both edges belong to the majority spin.", "The remaining notes are on the crystal's structure and ground state.", "Learned potentials relaxed some other structures of this formula and put them higher, and DFT didn't calculate them, so one may still be lower.", "The ground state's bands, in r²SCAN, touch or overlap only slightly, and that functional can close a real gap.", "Spin–orbit coupling takes the ground state's density of states at the Fermi level from 0.04 to 0.19 per eV per atom."]}, "run_times": {"this_property": ["HSE06 single point with band energies, 3 runs (20 atoms, 32 k-points, spin-polarised): from 9.5 min to 29 min (both of those: bands at 1 k-point) on 32 vCPUs (AMD EPYC), summing to 66 min.", "PBEsol+U single point, 2 runs (20 atoms, 6 k-points, spin-polarised): 32 s to 3.7 min each on 4 vCPUs (AMD EPYC).", "PBEsol+U search for the lowest filling of the orbitals (20 atoms, 6 k-points, spin-polarised, light settings): 3.7 min on 4 vCPUs (AMD EPYC).", "Together these used 36 vCPU-hours."]}}